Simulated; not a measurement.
{"formula": "AuSi", "space_group": "C2/m", "property": "relaxed structure and formation energy", "method": {"name": "r²SCAN", "program": "our DFT code", "known_error": "On alloys and other crystals with few anions or none in our tests, it missed measured formation enthalpies by 0.05 eV per atom and volumes by 1.5% on average. Its competing phases and elements may have used any of our builds. Put on one zero, their energies agreed within 0.13 meV per atom in nine of ten, but about one magnetic run in fifty ended in another state."}, "notes": ["A learned potential took the relaxation's first steps, and DFT finished it. No distortion of lower symmetry was looked for, except any that an order of spins or orbitals brings, so the crystal may be unstable against one.", "The values with spin–orbit coupling rest on a further run, with no atom moved. All the others leave it out. In our tests on six compounds, our DFT code and VASP differed by 0.01 eV per atom on average in the coupling's effect on the formation energy.", "The hull is built from a list of measured and predicted phases of these elements, in the same method. Most of those were relaxed by a learned potential and then loosely by DFT, which in a few left the potential's cell as it was.", "In our tests the cohesive energies of 22 transition metals missed by 0.4 eV per atom on average, and a compound carries its elements' errors in proportion.", "The states at the Fermi level are averaged over about 0.1 eV.", "The formation energy is relative to fcc Au and diamond Si."], "structure": {"cell": {"a": 5.242, "b": 8.757, "c": 3.855, "beta": 120.46}, "sites": [["Au", "4g", 0, 0.2089, 0], ["Si", "4i", 0.3501, 0, 0.1482]], "relaxed_in": "r²SCAN", "before_relaxation": {"source": "a calculated one from the Alexandria database", "space_group": "C2/m", "cell": {"a": 5.306, "b": 8.814, "c": 3.863, "beta": 120.2}, "sites": [["Au", "4g", 0, 0.208, 0], ["Si", "4i", 0.352, 0, 0.1491]]}}, "values": {"formation_energy_eV_per_atom": 0.015, "energy_above_hull_meV_per_atom": 27, "cohesive_energy_eV_per_atom": 4.03, "band_gap_eV": 0.0, "states_at_fermi_level_per_eV_per_atom": 0.16, "unenhanced_sommerfeld_coefficient_mJ_per_K2_per_mol_of_atoms": 0.38, "density_g_per_cm3": 9.8, "volume_Å3_per_atom": 19.06, "magnetic_order": "none", "formation_energy_with_spin_orbit_eV_per_atom": 0.003, "band_gap_with_spin_orbit_eV": 0.0, "states_at_fermi_level_with_spin_orbit_per_eV_per_atom": 0.15, "dimensions_of_bonding": 3, "is_polar": false, "nearest_neighbours_Å": {"Si–Si": 2.35, "Au–Si": 2.44}, "neighbours": {"Au": "4 Si (2 at 2.44 and 2 at 2.81 Å) and 2 Au at 2.72 Å", "Si": "2 Si at 2.35 and 2.37 Å and 4 Au (2 at 2.44 and 2 at 2.81 Å)"}, "lowest_mixture_of_other_formulas": [{"formula": "Au4Si", "space_group": "I-42m", "share_of_atoms": 0.625, "formation_energy_eV_per_atom": -0.019, "structure_is_from": "OQMD"}, {"formula": "Si", "share_of_atoms": 0.375}], "energy_above_that_mixture_meV_per_atom": 27}, "notes_on_the_results": {"notes": ["Another structure of this formula, one from OQMD in space group Cmcm, lies 26 meV per atom below the crystal. That structure has a formation energy of −0.011 eV per atom and 22.2 Å³ per atom, and is listed with 8 atoms in its primitive cell. On its own mesh of k-points, that structure's gap is zero in r²SCAN.", "No lower state came from starting with parallel spins."]}, "run_times": {"relaxation_and_ground_state": ["The learned potential PET-MAD, first guess at the structure, which DFT may not use (4 atoms): 9 s on 4 vCPUs (AMD EPYC).", "Our DFT code, r²SCAN single point, 4 runs (4 atoms): from 8 s (120 k-points, spin-polarised) to 16 s (441 k-points, spin-polarised, light settings) on 4 vCPUs (Intel Xeon), summing to 48 s.", "Our DFT code, r²SCAN relaxation, 2 runs (4 atoms): 10 s (490 k-points, 7 steps) and 15 s (2,873 k-points, 6 steps) on 16 vCPUs (Intel Xeon).", "Our DFT code, r²SCAN single point with band energies (4 atoms, 640 k-points, bands at 813 k-points): 11 s on 16 vCPUs (Intel Xeon).", "Our DFT code, r²SCAN single point with density of states (4 atoms, 1,815 k-points): 13 s on 16 vCPUs (Intel Xeon).", "Our DFT code, r²SCAN+SOC single point with density of states (4 atoms, 1,815 k-points): 34 s on 16 vCPUs (Intel Xeon).", "Together these used 26 vCPU-minutes."]}}